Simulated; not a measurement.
{"formula": "Y3IrO7", "space_group": "P2_1/m", "property": "infrared spectrum", "method": {"name": "r²SCAN, from the harmonic vibrations at Γ and the Born charges, with those charges from Berry phases, and with the electronic permittivity in HSE06", "program": "dft", "known_error": "In our tests of r²SCAN on 200 measured infrared and Raman lines of 41 crystals, half of the frequencies were within 1.6% and nine in ten within 7%, soft ones worst, but no intensity was compared with a measurement; none of those tests was on a magnet."}, "notes": ["In our tests HSE06's electronic permittivity was 5% below the measured one in MnO, and 7 to 25% below PBEsol+U's in four oxides.", "By symmetry, the optical modes are 16Ag + 11Bg, seen in Raman spectra alone; and 16Au + 20Bu, seen in infrared spectra alone.", "Only a few kinds of bond are examined in naming a mode's motion, so it may also stretch others.", "The lines are at their harmonic, transverse frequencies, and a negative one is imaginary. Stability away from Γ wasn't calculated. Intensities are areas, averaged over directions and for a mole of the formula as it's written. A relative one has the largest as 100, and is null where symmetry forbids the line. Brackets give the direction of the field that is absorbed. Only the main shares of the kinetic energy are given.", "The values leave out spin–orbit coupling.", "The remaining notes are on the crystal's structure and ground state.", "The magnetic orders were compared without spin–orbit coupling, which is strong on Ir, and can change which is lowest.", "r²SCAN can choose the wrong magnetic order, or give one to a crystal that really has none."], "caution": "Some of these results are doubtful; see the notes after them.", "values": {"infrared_active_lines": 36, "strongest_line_cm-1": null, "as_calculated_for_the_unstable_structure": {"strongest_line_cm-1": 285, "its_intensity_km_per_mol": 1434, "total_intensity_km_per_mol": 11658, "highest_polar_longitudinal_frequency_cm-1": 763, "lines": [{"frequency_cm-1": -65, "symmetry": "Au (∥ b)", "relative_intensity": 0, "raman_active": false, "kinetic_energy": "Y 88%"}, {"frequency_cm-1": -47, "symmetry": "Bu (⊥ b)", "relative_intensity": 37, "raman_active": false, "kinetic_energy": "Y 78%, O 16%"}, {"frequency_cm-1": 100, "symmetry": "Bu (⊥ b)", "relative_intensity": 0, "raman_active": false, "kinetic_energy": "Y 64%, Ir 26%"}, {"frequency_cm-1": 112, "symmetry": "Au (∥ b)", "relative_intensity": 1, "raman_active": false, "kinetic_energy": "Y 61%, Ir 25%"}, {"frequency_cm-1": 118, "symmetry": "Bg", "relative_intensity": null, "raman_active": true, "kinetic_energy": "O 85%, Y 15%"}, {"frequency_cm-1": 125, "symmetry": "Ag", "relative_intensity": null, "raman_active": true, "kinetic_energy": "Y 83%, O 17%"}, {"frequency_cm-1": 127, "symmetry": "Au (∥ b)", "relative_intensity": 1, "raman_active": false, "kinetic_energy": "Y 51%, Ir 37%"}, {"frequency_cm-1": 135, "symmetry": "Au (∥ b)", "relative_intensity": 0, "raman_active": false, "kinetic_energy": "Y 80%"}, {"frequency_cm-1": 137, "symmetry": "Ag", "relative_intensity": null, "raman_active": true, "kinetic_energy": "O 82%, Y 18%"}, {"frequency_cm-1": 138, "symmetry": "Au (∥ b)", "relative_intensity": 1, "raman_active": false, "kinetic_energy": "Ir 58%, Y 22%, O 20%"}, {"frequency_cm-1": 146, "symmetry": "Bu (⊥ b)", "relative_intensity": 27, "raman_active": false, "kinetic_energy": "Y 69%, O 19%"}, {"frequency_cm-1": 163, "symmetry": "Au (∥ b)", "relative_intensity": 0, "raman_active": false, "kinetic_energy": "Ir 44%, Y 43%"}, {"frequency_cm-1": 164, "symmetry": "Bu (⊥ b)", "relative_intensity": 13, "raman_active": false, "kinetic_energy": "Y 65%, Ir 24%"}, {"frequency_cm-1": 168, "symmetry": "Ag", "relative_intensity": null, "raman_active": true, "kinetic_energy": "Y 96%"}, {"frequency_cm-1": 170, "symmetry": "Au (∥ b)", "relative_intensity": 2, "raman_active": false, "kinetic_energy": "Y 67%, Ir 28%"}, {"frequency_cm-1": 178, "symmetry": "Ag", "relative_intensity": null, "raman_active": true, "kinetic_energy": "Y 91%"}, {"frequency_cm-1": 209, "symmetry": "Bu (⊥ b)", "relative_intensity": 49, "raman_active": false, "kinetic_energy": "Y 59%, O 35%"}, {"frequency_cm-1": 213, "symmetry": "Bg", "relative_intensity": null, "raman_active": true, "kinetic_energy": "Y 83%, O 17%"}, {"frequency_cm-1": 217, "symmetry": "Bu (⊥ b)", "relative_intensity": 3, "raman_active": false, "kinetic_energy": "Ir 81%"}, {"frequency_cm-1": 224, "symmetry": "Au (∥ b)", "relative_intensity": 1, "raman_active": false, "kinetic_energy": "O 79%"}, {"frequency_cm-1": 226, "symmetry": "Bg", "relative_intensity": null, "raman_active": true, "kinetic_energy": "Y 87%"}, {"frequency_cm-1": 233, "symmetry": "Bu (⊥ b)", "relative_intensity": 3, "raman_active": false, "kinetic_energy": "Y 63%, O 23%"}, {"frequency_cm-1": 235, "symmetry": "Ag", "relative_intensity": null, "raman_active": true, "kinetic_energy": "Y 78%, O 22%"}, {"frequency_cm-1": 243, "symmetry": "Bu (⊥ b)", "relative_intensity": 0, "raman_active": false, "kinetic_energy": "Y 90%"}, {"frequency_cm-1": 246, "symmetry": "Ag", "relative_intensity": null, "raman_active": true, "kinetic_energy": "O 95%"}, {"frequency_cm-1": 285, "symmetry": "Au (∥ b)", "relative_intensity": 100, "raman_active": false, "kinetic_energy": "O 85%"}, {"frequency_cm-1": 306, "symmetry": "Ag", "relative_intensity": null, "raman_active": true, "kinetic_energy": "O 98%"}, {"frequency_cm-1": 308, "symmetry": "Bg", "relative_intensity": null, "raman_active": true, "kinetic_energy": "O 94%"}, {"frequency_cm-1": 309, "symmetry": "Bu (⊥ b)", "relative_intensity": 31, "raman_active": false, "kinetic_energy": "O 63%, Y 25%"}, {"frequency_cm-1": 317, "symmetry": "Bu (⊥ b)", "relative_intensity": 79, "raman_active": false, "kinetic_energy": "O 83%, Y 16%"}, {"frequency_cm-1": 326, "symmetry": "Au (∥ b)", "relative_intensity": 3, "raman_active": false, "kinetic_energy": "O 77%, Ir 18%"}, {"frequency_cm-1": 331, "symmetry": "Bu (⊥ b)", "relative_intensity": 33, "raman_active": false, "kinetic_energy": "O 58%, Y 41%"}, {"frequency_cm-1": 333, "symmetry": "Bg", "relative_intensity": null, "raman_active": true, "kinetic_energy": "O 98%"}, {"frequency_cm-1": 350, "symmetry": "Au (∥ b)", "relative_intensity": 0, "raman_active": false, "kinetic_energy": "O 90%"}, {"frequency_cm-1": 353, "symmetry": "Ag", "relative_intensity": null, "raman_active": true, "kinetic_energy": "O 84%, Y 16%"}, {"frequency_cm-1": 362, "symmetry": "Ag", "relative_intensity": null, "raman_active": true, "kinetic_energy": "O 98%"}, {"frequency_cm-1": 373, "symmetry": "Bg", "relative_intensity": null, "raman_active": true, "kinetic_energy": "O 99%"}, {"frequency_cm-1": 375, "symmetry": "Bu (⊥ b)", "relative_intensity": 12, "raman_active": false, "kinetic_energy": "O 83%"}, {"frequency_cm-1": 379, "symmetry": "Bg", "relative_intensity": null, "raman_active": true, "kinetic_energy": "O 99%"}, {"frequency_cm-1": 382, "symmetry": "Au (∥ b)", "relative_intensity": 11, "raman_active": false, "kinetic_energy": "O 93%"}, {"frequency_cm-1": 388, "symmetry": "Bu (⊥ b)", "relative_intensity": 29, "raman_active": false, "kinetic_energy": "O 88%"}, {"frequency_cm-1": 403, "symmetry": "Ag", "relative_intensity": null, "raman_active": true, "kinetic_energy": "O 98%"}, {"frequency_cm-1": 405, "symmetry": "Au (∥ b)", "relative_intensity": 34, "raman_active": false, "kinetic_energy": "O 91%"}, {"frequency_cm-1": 425, "symmetry": "Ag", "relative_intensity": null, "raman_active": true, "kinetic_energy": "O 96%"}, {"frequency_cm-1": 436, "symmetry": "Bu (⊥ b)", "relative_intensity": 22, "raman_active": false, "kinetic_energy": "O 97%"}, {"frequency_cm-1": 447, "symmetry": "Bu (⊥ b)", "relative_intensity": 77, "raman_active": false, "kinetic_energy": "O 95%"}, {"frequency_cm-1": 463, "symmetry": "Bg", "relative_intensity": null, "raman_active": true, "kinetic_energy": "O 96%"}, {"frequency_cm-1": 477, "symmetry": "Bu (⊥ b)", "relative_intensity": 15, "raman_active": false, "kinetic_energy": "O 97%"}, {"frequency_cm-1": 484, "symmetry": "Ag", "relative_intensity": null, "raman_active": true, "kinetic_energy": "O 98%"}, {"frequency_cm-1": 497, "symmetry": "Ag", "relative_intensity": null, "raman_active": true, "kinetic_energy": "O 100%"}, {"frequency_cm-1": 515, "symmetry": "Bu (⊥ b)", "relative_intensity": 38, "raman_active": false, "kinetic_energy": "O 94%"}, {"frequency_cm-1": 521, "symmetry": "Au (∥ b)", "relative_intensity": 4, "raman_active": false, "kinetic_energy": "O 93%", "motion": "stretches Ir–O"}, {"frequency_cm-1": 545, "symmetry": "Ag", "relative_intensity": null, "raman_active": true, "kinetic_energy": "O 100%"}, {"frequency_cm-1": 550, "symmetry": "Bu (⊥ b)", "relative_intensity": 8, "raman_active": false, "kinetic_energy": "O 86%"}, {"frequency_cm-1": 587, "symmetry": "Bu (⊥ b)", "relative_intensity": 21, "raman_active": false, "kinetic_energy": "O 97%"}, {"frequency_cm-1": 593, "symmetry": "Au (∥ b)", "relative_intensity": 25, "raman_active": false, "kinetic_energy": "O 90%", "motion": "stretches Ir–O"}, {"frequency_cm-1": 597, "symmetry": "Bg", "relative_intensity": null, "raman_active": true, "kinetic_energy": "O 100%", "motion": "stretches Ir–O"}, {"frequency_cm-1": 637, "symmetry": "Bu (⊥ b)", "relative_intensity": 87, "raman_active": false, "kinetic_energy": "O 93%", "motion": "stretches Ir–O"}, {"frequency_cm-1": 649, "symmetry": "Ag", "relative_intensity": null, "raman_active": true, "kinetic_energy": "O 100%", "motion": "stretches Ir–O"}, {"frequency_cm-1": 681, "symmetry": "Bg", "relative_intensity": null, "raman_active": true, "kinetic_energy": "O 100%", "motion": "stretches Ir–O"}, {"frequency_cm-1": 700, "symmetry": "Au (∥ b)", "relative_intensity": 45, "raman_active": false, "kinetic_energy": "O 96%", "motion": "stretches Ir–O"}, {"frequency_cm-1": 750, "symmetry": "Ag", "relative_intensity": null, "raman_active": true, "kinetic_energy": "O 100%", "motion": "stretches Ir–O"}, {"frequency_cm-1": 774, "symmetry": "Bg", "relative_intensity": null, "raman_active": true, "kinetic_energy": "O 100%", "motion": "stretches Ir–O"}]}}, "structure": {"cell": {"a": 6.305, "b": 7.321, "c": 6.462, "beta": 109.96}, "sites": [["Y", "2a", 0, 0, 0], ["Y", "2e", 0.0705, 0.25, 0.5172], ["Y", "2e", 0.5177, 0.25, 0.0634], ["Ir", "2d", 0.5, 0, 0.5], ["O", "2e", 0.1476, 0.25, 0.8774], ["O", "2e", 0.4067, 0.25, 0.3967], ["O", "2e", 0.8949, 0.25, 0.1601], ["O", "4f", 0.1892, 0.5393, 0.4572], ["O", "4f", 0.4221, 0.535, 0.1746]], "relaxed_in": "r²SCAN", "starting_structure": "a guess, made by putting other elements into another crystal's structure, and relaxing or resizing it with learned potentials"}, "ground_state": {"method": "r²SCAN", "program": "dft", "energy_above_hull_meV_per_atom": 11, "magnetic_order": "antiferromagnetic"}, "notes_on_the_results": {"notes": ["The second strongest line, at 637 cm⁻¹, is 87% as strong as the strongest, so a small error could make them change places. No line or strength counts as a value, since the structure is unstable.", "The Born charges, as means over directions and each element's atoms, are 4.11 for Y, 5.30 for Ir and −2.52 for O. A line's dipole needn't follow from the mean Born charges, since their principal values run from 3.16 to 5.34 for Y, from 3.62 to 6.38 for Ir and from −4.38 to −0.76 for O.", "An imaginary frequency means that in r²SCAN the crystal would distort along that vibration. Moving the atoms along the vibration at 65i cm⁻¹ would lower the space group to P2_1.", "The remaining notes are on the crystal's structure and ground state.", "The crystal's relaxation began in space group Cmcm with 22 atoms in the primitive cell, and didn't keep that symmetry.", "The crystal lies 11 meV per atom above another structure of this formula, one from Alexandria in space group Cmcm.", "Against the structure on which the magnetic orders were first compared, the lowest one's relaxation strains the crystal by up to 1.5% and shifts atoms by up to 0.13 Å.", "Without a U, the gap in r²SCAN of a compound with moments on an open d shell can be several times too narrow.", "By the formula's charges, its Ir has four 5d electrons, and in an octahedron spin–orbit coupling usually leaves such an ion with no moment (J = 0). So the real crystal may well have no moments on Ir, and no order of them. In our tests K₂OsBr₆ and Ba₂YIrO₆ kept their moments even with the coupling, though both are really non-magnetic (Warzanowski et al., doi:10.1103/PhysRevB.108.125120, 2023; and Hammerath et al., arXiv:1707.06027, 2017)."]}, "run_times": {"this_property": ["r²SCAN finite-difference Γ-point phonons with their ground state (44 atoms, 72 k-points, spin-polarised): 1.9 h on 16 vCPUs (AMD EPYC).", "r²SCAN single point with Berry-phase polarisation, 39 runs (44 atoms, 90 k-points, spin-polarised): 4.1 to 21 min each on 16 vCPUs, summing to 6.9 h.", "HSE06 single point (44 atoms, 16 k-points, spin-polarised): 2.3 min on 16 vCPUs (AMD EPYC).", "HSE06 DFPT permittivity and Born charges with their ground state (44 atoms, 16 k-points, spin-polarised): 86 min on 32 vCPUs (AMD EPYC).", "Together these used 188 vCPU-hours."]}}